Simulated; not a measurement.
{"formula": "Sr2NpZrS6", "space_group": "P2_1/c", "property": "Bader charges", "method": {"name": "r²SCAN+rVV10, with Bader's analysis of the density", "program": "our DFT code", "known_error": "In our tests on over 100 crystals, our DFT code's and VASP's mean charges of an element differed by 0.01 e in the median, and by about 0.3 e at most, in perchlorates, where our DFT code's match a calculation with all the electrons."}, "notes": ["A Bader charge is not an oxidation state: in a salt it's usually smaller, and in an alloy it also counts how the atoms share the space.", "Our own script averages the atoms' charges, and gives any maximum of the density on a bond between two like atoms of a non-metal or metalloid to those atoms.", "The values leave out spin–orbit coupling.", "The remaining notes are on the crystal's structure and ground state.", "A partly filled 5f shell has several states in r²SCAN, and a calculation can end in one that is up to 0.1 eV per atom above the lowest, with another gap and another ranking of the magnetic orders.", "The ground state's moments on neptunium are the spins alone, without the orbital moments that spin–orbit coupling brings. The real moments on neptunium, and their order, may be quite different, or they may vanish.", "r²SCAN puts the filled 5f levels of neptunium too high and the empty ones too low, so the real gap may be much wider than r²SCAN's.", "With spin–orbit coupling a gap in r²SCAN+rVV10 is usually too narrow, so it needn't be nearer the real one than the gap without.", "r²SCAN+rVV10 can choose the wrong magnetic order, or give one to a crystal that really has none."], "caution": "The crystal's structure or ground state is in some doubt; see the notes after the results.", "structure": {"cell": {"a": 6.824, "b": 7.29, "c": 12.013, "beta": 124.12}, "sites": [["Sr", "4e", 0.278, 0.0811, 0.7512], ["Np", "2a", 0, 0, 0], ["Zr", "2d", 0.5, 0, 0.5], ["S", "4e", 0.1477, 0.029, 0.2562], ["S", "4e", 0.2498, 0.6894, 0.0551], ["S", "4e", 0.3726, 0.2005, 0.0565]], "relaxed_in": "r²SCAN+rVV10", "starting_structure": "a calculated one from the Alexandria database"}, "values": {"mean_charges_e": {"Sr": 1.56, "Np": 2.03, "Zr": 2.22, "S": -1.23}, "mean_basin_volumes_Å3": {"Sr": 18.9, "Np": 18.7, "Zr": 12.4, "S": 29.7}}, "ground_state": {"method": "r²SCAN+rVV10", "program": "our DFT code", "energy_above_hull_meV_per_atom": 24, "magnetic_order": "antiferromagnetic"}, "notes_on_the_results": {"notes": ["The remaining notes are on the crystal's structure and ground state.", "The ground state's band edges weren't searched for again with spin–orbit coupling, so its gap with that may be too wide."]}, "run_times": {"this_property": ["Our DFT code, r²SCAN+rVV10 single point with Bader charges (40 atoms, 45 k-points, spin-polarised): 3.0 min on 16 vCPUs (Intel Xeon)."]}}